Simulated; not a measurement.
{"formula": "Si", "space_group": "Fd-3m", "property": "sound speeds, the Debye temperature, and rough estimates of the thermal conductivity", "method": {"name": "Christoffel's equation for sound, starting from the crystal as relaxed in revPBE", "program": "dft", "run_in": "revPBE", "by_quantity": ["Debye temperature, longitudinal speed of sound, transverse speed of sound: revPBE, from the elastic constants"], "in_general": "The elastic constants, from strained cells in the ground state's own method, give the speeds and the Debye temperature. Cahill's model gives the conductivity of a glass, and Slack's formula a rough one for the crystal, with no scattering calculated and the anharmonicity guessed from Poisson's ratio. In our test on 51 measured crystals, with r²SCAN's elastic constants, Slack's was typically off by a factor of 2.6, either way. The ground state's own program gives the stresses. Our own scripts fit the elastic constants to them, and apply the published formulas."}, "structure": {"origin_choice": 2, "cell": {"a": 5.493}, "sites": [["Si", "8a", 0.125, 0.125, 0.125]], "relaxed_in": "revPBE", "starting_structure": "a measured one from the Crystallography Open Database"}, "values": {"longitudinal_sound_speed_of_a_polycrystal_in_km/s": 8.66, "shear_sound_speed_of_a_polycrystal_in_km/s": 5.25, "Debye_mean_of_the_sound_speeds_in_km/s": 5.78, "highest_sound_speed_in_any_direction_in_km/s": 9.05, "lowest_sound_speed_in_any_direction_in_km/s": 4.62, "acoustic_impedance_of_a_polycrystal_in_MRayl": 19.5, "Debye_temperature_from_the_elastic_constants_in_K": 627, "least_lattice_thermal_conductivity_at_300_K_by_Cahill's_model_in_W/(m_K)": 1.12, "lattice_thermal_conductivity_at_300_K_by_Slack's_formula_in_W/(m_K)": 74.8}, "notes_on_the_results": {"notes": ["Sound, from the elastic constants by the DFT code's revPBE: in a polycrystal 8.66 km/s lengthwise and 5.25 in shear, from a bulk modulus of 86.1 GPa, a shear modulus of 62.1 GPa and a density of 2.25 g/cm³. Its acoustic impedance is 19.5 MRayl.", "The three waves' speeds in km/s are 8.17, 5.72 and 5.72 along a. Over all directions they range from 4.62 to 9.05.", "Debye temperature: 627 K, from a mean speed of 5.78 km/s, which is over the single crystal's directions and weights the slowest waves most.", "Cahill's model gives 1.12 W/(m K) at 300 K for the conductivity that its lattice would have as a glass, which is roughly the least that it could have.", "Slack's formula gives 75 W/(m K) at 300 K, for 2 atoms in the primitive cell and a Grüneisen parameter of 1.32, which is only guessed from Poisson's ratio, 0.21. No scattering of phonons was calculated."]}, "run_times": {"this_calculation": ["revPBE relaxation in a fixed cell for the elastic constants, 2 runs (2 atoms, 11×11×11 k-mesh, 3 steps): 3 s each on 4 vCPUs (Intel Xeon)."]}}